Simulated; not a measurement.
{"formula": "CaZnO2", "space_group": "Pna2_1", "property": "point defect", "of": {"defect": "Al on Zn's site"}, "method": {"name": "r²SCAN supercell at one k-point, searched from several starting structures in PBEsol, relaxed in VASP, given its energies by single points in our DFT code, corrected for its size, and set against HSE06's band edges", "program": "VASP 6.6.1 for the supercells' structures, with our DFT code for their energies, our DFT code for the band edges and the permittivity, and pydefect 0.10.1 for the correction", "known_error": "Twenty donors' levels were 0.15 eV from measured ones on average, but the seven deeper than 0.1 eV were 0.4 off and the worst 1.4; formation energies were 0.5 eV off for Schottky and Frenkel pairs, nearly all in halides, and a like calculation of neutral oxygen vacancies was 0.8 eV off. All those tests but the oxygen vacancies' had VASP's energies for the supercells, and not our DFT code's. The cells weren't relaxed again in our DFT code, which would usually change the energies only slightly."}, "notes": ["Charges from +1 to −1 were calculated, in a supercell of 64 atoms whose images lie 10.3 Å apart. There, at one mean-value k-point, away from Γ, VASP relaxed eleven defect structures with PBEsol, and then, with r²SCAN, the best at each charge that the defect held. A relaxation stops, often at its first step in the second functional, once it is predicted to gain under 4 meV more in the first or 8 meV in the second, and that gain is counted. One that runs out of steps may have up to 50 meV left. The size correction (after Kumagai and Oba) uses a static permittivity of 7.2 to 11.1 by axis.", "The remaining notes are on the crystal's structure and ground state.", "The gap in r²SCAN is typically 20 to 30% too narrow, by our tests."], "caution": "Some of these results are doubtful; see the notes after them.", "values": {"host_band_gap_eV": 3.84, "stable_charges": [1, 0], "transition_levels": [{"charges": "+1/0", "above_valence_band_eV": 3.77, "below_conduction_band_eV": 0.07, "kind": "shallow donor"}], "formation_energy_with_fermi_level_at_valence_band_top_eV": {"+1": -2.82, "0": 0.95}, "formation_energy_with_fermi_level_in_mid_gap_eV": -0.9, "growth_for_these_energies": {"favours_the_defect": "most", "chemical_potentials_from_elements_at_0_K_eV": {"Al": -3.59, "Zn": 0.0}, "in_equilibrium_with": ["the phases into which the crystal would decompose, in its place", "elemental Zn", "solid ZnO from the Materials Project", "solid ZnAl₂O₄ from the Materials Project"]}}, "structure": {"cell": {"a": 6.136, "b": 7.158, "c": 5.151}, "sites": [["Ca", "4a", 0.1047, 0.1218, 0], ["Zn", "4a", 0.0729, 0.6293, 0.019], ["O", "4a", 0.047, 0.6073, 0.4016], ["O", "4a", 0.1031, 0.1405, 0.4508]], "relaxed_in": "r²SCAN", "starting_structure": "a calculated one from the Alexandria database"}, "ground_state": {"method": "r²SCAN", "program": "our DFT code", "energy_above_hull_meV_per_atom": 91, "magnetic_order": "none"}, "notes_on_the_results": {"notes": ["Aligned by the mean electrostatic potential, HSE06's valence-band top lies 0.80 eV below r²SCAN's, and its conduction-band bottom 0.34 eV above r²SCAN's, whose gap is 2.71 eV with the supercell's settings. Unless it is said below, a deep level stays put while those edges move, so its depth changes by that edge's shift.", "The formation energies and levels are from single points in our DFT code with r²SCAN, at the same k-point, on the structures that VASP relaxed: the perfect cell's and the defect's at charges of +1 and −1. The elements' energies are our DFT code's too, as the chemical potentials are. The structures, the spins, the orbitals that decide which states count and the band masses are VASP's. So are r²SCAN's own gap and band edges above.", "The level (+1/0) is shallow: no deeper state of its electron was found by a search that began in PBEsol, and a hydrogen-like model with a calculated band mass of 0.38 free-electron masses binds it by roughly 0.069 eV.", "At a charge of +1, it has 4 O at 1.78 to 1.81 Å, where Zn had 4 O at 1.94 to 2.02 Å.", "These energies put the crystal 91 meV per atom above its competing phases of other formulas, so it is taken as level with them, which narrows the chemical potentials' range or fixes them.", "At a charge of −1 the extra electrons spread widely from each of the search's usual starting structures that settled in PBEsol, whose conduction band lies too low. So four distorted starting structures were relaxed again at a k-point where that band lies 0.73 eV higher. The lowest structure that kept those electrons localised was relaxed in r²SCAN at the usual k-point, and kept them there too.", "These numbers aren't settled, and are only for information. With the Fermi level at the valence-band top, the formation energy came out at 7.04 eV at a charge of −1.", "O₂ is taken as no richer than at 1000 K and 1 bar, and all else is at 0 K. With the Fermi level less than 2.82 eV above the valence-band top its energy is below zero, so it would form until it had pushed the Fermi level back. No growth is in equilibrium with so unstable a crystal. Its own atoms' chemical potentials are on average 0.09 eV higher than those that are used, and one element's may be many times that, which would shift the formation energies, but not the levels.", "Only the nearest neighbours are listed, so longer bonds may be left out. HSE06 often makes so wide a gap too narrow, by a few tenths of an eV or, in the widest, by over 2 eV, so levels may lie further from one edge or both than is given, and one just inside the true gap may be missed. The edges' error also passes into the formation energies of charged states, and of those with a shallow or localised carrier.", "The remaining notes are on the crystal's structure and ground state.", "Another structure of this formula, one built by analogy with a form of SrZnO₂, in space group Pnma, lies 57 meV per atom below the crystal."]}, "run_times": {"this_property": ["Our DFT code, r²SCAN single point (16 atoms, 48 k-points): 12 s on 4 vCPUs (AMD EPYC).", "Our DFT code, HSE06 single point with band energies (16 atoms, 54 k-points, bands at 1 k-point): 81 s on 16 vCPUs (AMD EPYC).", "Our DFT code, r²SCAN single point with band energies (16 atoms, 96 k-points, bands at 4 k-points): 17 s on 4 vCPUs (AMD EPYC).", "Our DFT code, r²SCAN DFPT Γ-point phonons, permittivity and Born charges with their ground state (16 atoms, 72 k-points, further k-points of its own for the field's response): 51 s on 16 vCPUs (AMD EPYC).", "pydefect, finite-size charge corrections, 11 runs: 2 to 3 s each on 4 vCPUs, summing to 23 s.", "Our DFT code, r²SCAN single point, 3 runs (64 atoms, 1 k-point): from 30 s to 57 s (both of those: charged cell) on 4 vCPUs (Intel Xeon), summing to 2.4 min.", "Its runs, timed or not, include those on the perfect crystal, and any on an element, but not those behind its hull of competing phases."]}}